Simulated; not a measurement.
{"formula": "Ba5SiO4Cl6", "space_group": "C2/c", "property": "orbital make-up of the electronic states", "method": {"name": "r²SCAN, with Löwdin's projections of the states", "program": "our DFT code", "known_error": "In our tests on 61 crystals, our DFT code and VASP agreed within 0.05 eV on a centre and 1 point on a share nine times in ten, but another choice of orbitals often changes a share by 10 to 60% of itself, and typically moves a centre by 0.1 eV, or by 0.3 for an early metal's d and 0.7 for a metal's p."}, "notes": ["Our DFT code projects the states on free atoms' orbitals, made orthogonal by Löwdin's method, and our own script averages over energy, so counts and shares are approximate.", "A shell's centre is the mean energy of the middle 80% of its filled states, over all its element's atoms, and its marks are the means around their 10% and 90% points. Its count includes its share of the bonds, so a formally empty shell has one too.", "What a shell has below the lowest energy that is counted, as in the 2s bands of N, O and F, is left out, so its count can be short.", "Energies are from the valence-band top, and states are counted down to −12 eV, or −17 for Ba 5p. A shell may have gaps between its marks, so its centre is a mean and needn't be a level. Weight in a distant band can pull a mark far out, and the centre too.", "The shares of the highest filled and the lowest empty state are means over any states that are degenerate with them. Those within 0.3 eV can differ, since a flatter band nearby can outweigh that state.", "The rest of the states lies in shells that aren't named, such as most elements' outer s, or in no orbital, as between the atoms. At the lowest empty state it is so large that the named shells are a poor description. Most metals' empty p shells aren't projected on, so their neighbours' counts and shares take in part of that weight.", "The empty d shell of Ba is projected on for the shares, and not for the counts.", "The d shell of Ba is wide enough to take in part of the neighbours' states, so its weight in the filled states can be too high.", "These states are calculated without spin–orbit coupling, which would split Ba 5p.", "The remaining notes are on the crystal's structure and ground state.", "The gap in r²SCAN is typically 20 to 30% too narrow, by our tests."], "values": {"filled_shells": {"Ba 5p": {"electrons_per_atom": 5.9, "centre_eV": -10.67, "lower_mark_eV": -10.9, "upper_mark_eV": -10.1}, "Si 3p": {"electrons_per_atom": 0.9, "centre_eV": -2.98, "lower_mark_eV": -3.8, "upper_mark_eV": -1.9}, "O 2p": {"electrons_per_atom": 5.3, "centre_eV": -1.43, "lower_mark_eV": -3.8, "upper_mark_eV": -0.2}, "Cl 3p": {"electrons_per_atom": 5.8, "centre_eV": -1.7, "lower_mark_eV": -2.5, "upper_mark_eV": -1.0}}, "shares_within_0.3_eV_of_the_valence_band_top_percent": {"O 2p": 87, "Ba 5d": 5, "Cl 3p": 5, "the rest": 3}, "shares_within_0.3_eV_of_the_conduction_band_bottom_percent": {"Ba 5d": 72, "Cl 3p": 2, "O 2p": 2, "the rest": 24}, "shares_of_the_highest_filled_state_percent": {"O 2p": 88, "Cl 3p": 7, "Ba 5d": 3, "the rest": 2}, "shares_of_the_lowest_empty_state_percent": {"Ba 5d": 30, "Cl 3p": 1, "O 2p": 1, "the rest": 68}}, "structure": {"cell": {"a": 9.485, "b": 14.791, "c": 11.777, "beta": 104.7}, "sites": [["Ba", "4e", 0, 0.7019, 0.25], ["Ba", "8f", 0.0541, 0.1271, 0.4803], ["Ba", "8f", 0.1535, 0.4225, 0.1334], ["Si", "4e", 0, 0.9227, 0.25], ["O", "8f", 0.0786, 0.02, 0.8674], ["O", "8f", 0.1211, 0.1438, 0.7145], ["Cl", "4c", 0.25, 0.25, 0], ["Cl", "4e", 0, 0.2584, 0.25], ["Cl", "8f", 0.1314, 0.3499, 0.5498], ["Cl", "8f", 0.1771, 0.4713, 0.8674]], "relaxed_in": "r²SCAN", "starting_structure": "a measured one from the Crystallography Open Database"}, "ground_state": {"method": "r²SCAN", "program": "our DFT code", "energy_above_hull_meV_per_atom": 0, "magnetic_order": "none"}, "notes_on_the_results": {"notes": ["The highest energy at which Ba 5p holds most of the states is −10.19 eV, and the next band begins 5.35 eV above that."]}, "run_times": {"this_property": ["Our DFT code, r²SCAN single point with density of states, 2 runs (32 atoms, 48 k-points, 245-point k-mesh for the density of states): 91 s to 1.7 min each on 16 vCPUs (AMD EPYC).", "Of these, the runs added for the analysis of the shells (methods run: r²SCAN) used 24 vCPU-minutes.", "Of these, the runs added for the analysis of the band edges (methods run: r²SCAN) used 27 vCPU-minutes.", "A calculation may also rest on runs that weren't added for it."]}}